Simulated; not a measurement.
{"material": "BaGeO₃/SrZr₀.₅Ti₀.₅O₃ on SrTiO₃(001)", "family": "junctions of perovskite oxides", "design": {"substrate": "SrTiO3", "face": "001", "first": "BaGeO3", "second": "SrZr0.5Ti0.5O3"}, "method": "PAW at 520 eV. Each layer is relaxed in r²SCAN as a strained bulk crystal. Its band edges are those of a dielectric-dependent hybrid, which is PBE0 with its share of exact exchange set once to the inverse of the layer's electronic permittivity in r²SCAN. r²SCAN adds the shifts from a finer k-mesh and from spin–orbit coupling. The potentials at the atoms of an r²SCAN superlattice line up the two layers, whose middles are held while the interfaces relax, and the barriers are the mean of its two interfaces'.", "check_against_measurements": {"summary": "The barrier for holes was compared with five measured junctions (Schafranek et al., 2011; Treske et al., 2015; Baniecki et al., 2017; Kim et al., 2019; Hoffmann et al., 2026), which are too few for a verdict. Two of the five are photoemission values that their authors think 0.3 and 0.4 eV too small, and two more junctions were left out since laboratories disagree. Its mean error was 0.58 eV in a value, more than the measured values' mean size of 0.34 eV, and 0.43 eV in a change between two junctions, which beats predicting no change (0.73 eV) only through one of the five. Two barriers calculated as 1.1 eV were measured as 0.16 and 0.30 eV, and one calculated as −0.54 eV as 0.15 eV. HSE06, which hadn't been chosen beforehand, did better on the same five, with 0.37 eV in a value and 0.16 eV in a change. The barrier for electrons did worse than predicting no change, with a mean error of 1.2 eV on six junctions, whose values were derived from valence offsets and gaps, or from tunnelling fits that their authors call underestimates (Kim et al., 2017 and 2019; Cho et al., 2021). Alloys and the gaps are unchecked.", "properties": {"barrier for holes": {"bar": "missed, with too few cases, an error in a change of 0.43 eV, against a bar of 0.35 and 0.73 for predicting no change, and an error in a value of 0.58 eV, against a bar of 0.17", "least_change_taken_as_resolved": "0.75 eV"}}, "failed": {"barrier for electrons": "an error in a change of 0.83 eV, against a bar of 0.13 and 0.27 for predicting no change"}}, "no_result": "A layer has next to no gap in r²SCAN, so it has no permittivity to set the hybrid by.", "run_times": ["r²SCAN relaxation of a strained layer in the DFT code, 4 runs (20 atoms): 32 to 57 s each on 16 vCPUs (AMD EPYC, Intel Xeon).", "r²SCAN bands and permittivity of a strained layer in the DFT code, with no result: 12 s on 16 vCPUs (Intel Xeon).", "r²SCAN bands and permittivity of a strained layer in the DFT code (20 atoms): 80 s on 16 vCPUs (AMD EPYC).", "r²SCAN relaxation of the superlattice (120 atoms): 306 s on 16 vCPUs (Intel Xeon)."]}